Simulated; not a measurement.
{"formula": "BaVSi2O7", "space_group": "I4/m", "property": "refractive index and optical absorption", "method": {"name": "r²SCAN+U by independent particles, moved to HSE06's gap, without excitons, local fields, phonons or spin–orbit coupling", "program": "dft", "known_error": "We have no test on magnets, and in our tests on 54 other crystals with direct gaps over 1.2 eV, it missed the refractive index measured below the gap by 3% on average."}, "notes": ["In a magnet one shift for all transitions is crude, and those within an ion's own shell, which colour many such crystals, are missing.", "The onsets share the error of HSE06's gap. In our tests on seven magnetic oxides of Ti or V, HSE06's gap was 0.9 to 2.2 eV wider than the measured one.", "Coordinates of k are in the reciprocal axes of the conventional cell.", "The remaining notes are on the crystal's structure and ground state.", "A real form can lie above another if it is made at high pressure or temperature. DFT can also misrank two forms, as r²SCAN puts rutile above anatase, and hcp Co above bcc.", "r²SCAN+U can choose the wrong magnetic order, or give one to a crystal that really has none.", "A U can give moments to a compound with one d electron that really has none, as it does the metal SrVO₃, and VO₂, whose ions really pair."], "caution": "Some of these results are doubtful; see the notes after them.", "values": {"refractive_index_at_long_wavelengths": 1.75, "electronic_permittivity": 3.06, "refractive_index_at_589_nm": 1.77, "refractive_index_at_589_nm_by_polarisation": {"across c": 1.73, "along c": 1.85}, "birefringence_at_long_wavelengths": 0.118, "birefringence_at_589_nm": 0.126, "abbe_number": 53, "onset_of_direct_absorption_at_1_per_μm_eV": 4.31, "onset_above_band_gap_eV": 0.12, "onset_of_direct_absorption_at_10_per_μm_eV": 6.57, "direct_absorption_at_589_nm_per_μm": 0, "efficiency_of_an_ideal_solar_cell_0.5_μm_thick_by_direct_absorption_percent": 0.0}, "measured": ["Measured on BaVSi2O7 (suzukiite): refractive index 1.739 (at 589 nm, single value)."], "structure": {"cell": {"a": 7.063, "c": 11.456}, "sites": [["Ba", "4d", 0, 0.5, 0.25], ["V", "4e", 0, 0, 0.1602], ["Si", "8h", 0.2586, 0.2917, 0], ["O", "4e", 0, 0, 0.3002], ["O", "8h", 0.2288, 0.5202, 0], ["O", "16i", 0.1624, 0.2139, 0.1183]], "relaxed_in": "r²SCAN+U (U = 1 eV on V)", "starting_structure": "a calculated one from the Materials Project"}, "ground_state": {"method": "r²SCAN+U", "program": "dft", "energy_above_hull_meV_per_atom": 10, "magnetic_order": "antiferromagnetic"}, "notes_on_the_results": {"notes": ["Every transition is moved up by 1.67 eV, which makes the least direct gap 4.19 eV, as in HSE06. That is also its band gap.", "The transition across r²SCAN+U's least direct gap, at the zone-boundary point k = (0, 0, 1), is weak: its Kane energy 2|p|²/m is 0.01 eV, as a mean over polarisations (0.02 across c and 0.00 along c). That is summed over the 2 transitions within about 0.03 eV of the lowest. No transition at that point up to 3.0 eV higher has a mean Kane energy of 1 eV.", "Some polarisation reaches 1 per μm at 4.28 eV, but from 4.35 to 5.13 eV none does, and only at 6.13 eV do they all. By axis, it is first reached at 6.02 eV across c and 4.28 eV along c.", "Up to 11 eV, the mean ε₂, smoothed, has peaks of 2.7 at 8.3 eV, 3.1 at 8.8 eV and 4.4 at 10.5 eV.", "A weaker band lies below the main absorption, and the onset at 1 per μm may be either's.", "The remaining notes are on the crystal's structure and ground state.", "The crystal lies 10 meV per atom above another structure of this formula, one from the Materials Project in space group Cmcm."]}, "run_times": {"this_property": ["HSE06 single point with band energies (22 atoms, 3×3×3 k-mesh, bands at 4 k-points, spin-polarised): 2.3 min on 16 vCPUs (AMD EPYC).", "r²SCAN+U single point with independent-particle optics, 2 runs (22 atoms, 128 k-points, spin-polarised): 41 s (1 k-point for the optics, 54 empty bands) and 5.3 min (83 empty bands) on 16 vCPUs (AMD EPYC).", "Together these used 2.2 vCPU-hours."]}}